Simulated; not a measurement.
{"formula": "Nb5Mo4Co", "space_group": "P4/mmm", "property": "orbital make-up of the electronic states", "method": {"name": "r²SCAN, with Löwdin's projections of the states", "program": "our DFT code", "known_error": "In our tests on 61 crystals, our DFT code and VASP agreed within 0.05 eV on a centre and 1 point on a share nine times in ten, but another choice of orbitals often changes a share by 10 to 60% of itself, and typically moves a centre by 0.1 eV, or by 0.3 for an early metal's d and 0.7 for a metal's p."}, "notes": ["Our DFT code projects the states on free atoms' orbitals, made orthogonal by Löwdin's method, and our own script averages over energy, so counts and shares are approximate.", "A shell's centre is the mean energy of the middle 80% of its filled states, over all its element's atoms, and its marks are the means around their 10% and 90% points. Its count includes its share of the bonds, so a formally empty shell has one too.", "Energies are from the Fermi level, and states are counted down to −12 eV, or −17 for Nb 4d and Mo 4d. A shell may have gaps between its marks, so its centre is a mean and needn't be a level. Weight in a distant band can pull a mark far out, and the centre too.", "Densities of states are of both spins, and are converged to about 5%, except beside narrow peaks and in dips. Those at the Fermi level are averaged over about 0.1 eV, so beside a steep edge they take in its tail.", "The rest of the states lies in shells that aren't named, such as most elements' outer s, or in no orbital, as between the atoms. Most metals' empty p shells aren't projected on, so their neighbours' counts and shares take in part of that weight.", "The remaining notes are on the crystal's structure and ground state.", "r²SCAN puts the magnetic metals Cr, Fe and Co too low in energy beside many of their compounds, so one that has been made can seem unstable, most of all where that element is among its competing phases.", "r²SCAN can give a metal moments that are too large, or that the real one lacks, and can choose the wrong order."], "caution": "The crystal's structure or ground state is in some doubt; see the notes after the results.", "values": {"filled_shells": {"Nb 4d": {"electrons_per_atom": 4.2, "centre_eV": -2.21, "lower_mark_eV": -4.0, "upper_mark_eV": -0.6}, "Mo 4d": {"electrons_per_atom": 5.3, "centre_eV": -2.06, "lower_mark_eV": -3.8, "upper_mark_eV": -0.6}, "Co 3d": {"electrons_per_atom": 7.7, "centre_eV": -2.58, "lower_mark_eV": -4.0, "upper_mark_eV": -1.1}}, "states_at_the_fermi_level_per_eV_per_atom": 0.66, "mean_states_per_eV_per_atom_in_ranges_from_the_fermi_level": {"−1.5 to 0 eV": 1.16, "−0.3 to 0 eV": 0.76, "0 to 0.3 eV": 0.59, "0 to 1.5 eV": 0.61}, "shares_at_the_fermi_level_percent": {"Nb 4d": 39, "Mo 4d": 38, "Co 3d": 6, "the rest": 17}, "states_at_the_fermi_level_per_eV_per_atom_of_its_element": {"Nb 4d": 0.52, "Mo 4d": 0.63, "Co 3d": 0.42}}, "structure": {"cell": {"a": 3.21, "c": 15.828}, "sites": [["Nb", "1a", 0, 0, 0], ["Nb", "2g", 0, 0, 0.2045], ["Nb", "2g", 0, 0, 0.4054], ["Mo", "2h", 0.5, 0.5, 0.1015], ["Mo", "2h", 0.5, 0.5, 0.3059], ["Co", "1d", 0.5, 0.5, 0.5]], "relaxed_in": "r²SCAN", "starting_structure": "a calculated one from the Alexandria database"}, "ground_state": {"method": "r²SCAN", "program": "our DFT code", "energy_above_hull_meV_per_atom": 25, "magnetic_order": "ferromagnetic", "kind_of_order_is_decided_in_this_method": false}, "notes_on_the_results": {"notes": ["Within 1.5 eV of the Fermi level the density of states, per eV and atom and averaged over about 0.1 eV, is highest (1.54) at −0.85 eV. Within 1.5 eV of the Fermi level it is lowest (0.34) at +0.65 eV.", "The remaining notes are on the crystal's structure and ground state.", "The magnetic order is undecided, since the lowest states are too close to rank with confidence."]}, "run_times": {"this_property": ["Our DFT code, r²SCAN single point with density of states, 2 runs (10 atoms, 2,000-point k-mesh for the density of states, spin-polarised): 40 s (363 k-points) and 81 s (1,156 k-points) on 16 vCPUs (AMD EPYC)."]}}